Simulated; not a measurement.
{"formula": "La(SH)3", "space_group": "P6_3/m", "property": "phonon spectrum", "method": {"name": "harmonic phonons by finite displacements in r²SCAN", "program": "The DFT code for the forces and phonopy 4.13 for the interpolation, with our own scripts for the force constants and sums", "known_error": "In our tests of r²SCAN on insulators without moments, the highest optical frequency at Γ, without any longitudinal shift, was typically 1.3% from the measured one (91 crystals) and the entropy at 298 K 1.2% (62), with nine in ten within about 6 and 4%, but one soft polar mode was 30% too low."}, "notes": ["The force constants are from frozen waves at 6 distinct wavevectors, on a superlattice that is at least 16 Å across.", "The LO–TO splitting is from Born charges and ε∞ found by perturbation theory with r²SCAN.", "The sums over the modes are given whether or not the crystal survives to each temperature, and leave out anharmonicity and thermal expansion.", "An instability between the calculated wavevectors could be missed, as could a weak one to a uniform strain.", "The Debye temperature is that of a Debye spectrum with the same mean frequency, and can lie far from the usual one, which rests on the sound waves.", "The dispersion's lines are in the reciprocal axes of the conventional cell, and run from Γ up to the wave that doubles the primitive cell. A point with * is interpolated, which is least sure for the lowest branches, and can make a real mode imaginary. At ζ = 0 the longitudinal modes have their shift for that direction.", "The remaining notes are on the crystal's structure and ground state.", "The gap in r²SCAN is typically 20 to 30% too narrow, by our tests."], "values": {"has_imaginary_modes": false, "highest_frequency_cm-1": 2685, "optical_frequencies_at_gamma_cm-1": [70, 99, 103, 103, 148, 148, 160, 160, 165, 165, 170, 170, 176, 176, 190, 190, 190, 201, 201, 215, 237, 270, 366, 366, 425, 425, 464, 473, 473, 478, 497, 497, 512, 2681, 2682, 2682, 2682, 2685, 2685], "frequencies_at_zone_boundary_cm-1": {"M": [31, 46, 60, 73, 75, 89, 122, 136, 139, 145, 148, 165, 166, 177, 179, 181, 184, 190, 196, 196, 207, 215, 228, 237, 300, 320, 352, 442, 471, 474, 475, 476, 478, 486, 487, 498, 2680, 2681, 2683, 2684, 2684, 2685], "L": [61, 61, 72, 72, 114, 114, 130, 130, 135, 135, 159, 159, 166, 166, 177, 177, 181, 181, 198, 198, 201, 201, 215, 215, 382, 382, 407, 407, 434, 434, 474, 474, 489, 489, 508, 508, 2681, 2681, 2683, 2683, 2683, 2683], "A": [76, 76, 76, 76, 118, 118, 136, 136, 136, 136, 154, 154, 166, 166, 166, 166, 179, 179, 203, 203, 203, 203, 214, 214, 399, 399, 410, 410, 410, 410, 484, 484, 492, 492, 492, 492, 2681, 2681, 2683, 2683, 2683, 2683]}, "dispersion_cm-1": {"(ζ, 0, 0)": {"ζ = 0": [0, 0, 0, 70, 99, 103, 103, 148, 148, 160, 165, 165, 170, 170, 170, 176, 176, 190, 190, 201, 201, 215, 229, 237, 270, 366, 366, 425, 425, 464, 473, 475, 478, 497, 497, 512, 2681, 2682, 2682, 2682, 2685, 2685], "ζ = 1/4*": [23, 29, 43, 67, 85, 97, 116, 143, 146, 149, 153, 165, 166, 174, 175, 181, 186, 188, 189, 200, 206, 213, 228, 237, 280, 346, 358, 435, 443, 468, 475, 477, 478, 494, 498, 502, 2681, 2681, 2682, 2683, 2685, 2685], "ζ = 1/2": [31, 46, 60, 73, 75, 89, 122, 136, 139, 145, 148, 165, 166, 177, 179, 181, 184, 190, 196, 196, 207, 215, 228, 237, 300, 320, 352, 442, 471, 474, 475, 476, 478, 486, 487, 498, 2680, 2681, 2683, 2684, 2684, 2685]}, "(ζ, ζ, 0)": {"ζ = 0": [0, 0, 0, 70, 99, 103, 103, 148, 148, 160, 165, 165, 170, 170, 170, 176, 176, 190, 190, 201, 201, 215, 229, 237, 270, 366, 366, 425, 425, 464, 473, 475, 478, 497, 497, 512, 2681, 2682, 2682, 2682, 2685, 2685], "ζ = 1/3*": [54, 54, 60, 63, 63, 93, 133, 133, 136, 138, 153, 153, 174, 176, 182, 182, 183, 183, 201, 204, 204, 222, 229, 229, 313, 313, 343, 463, 468, 468, 474, 474, 477, 489, 489, 494, 2680, 2682, 2682, 2683, 2684, 2684], "ζ = 1/2": [31, 46, 60, 73, 75, 89, 122, 136, 139, 145, 148, 165, 166, 177, 179, 181, 184, 190, 196, 196, 207, 215, 228, 237, 300, 320, 352, 442, 471, 474, 475, 476, 478, 486, 487, 498, 2680, 2681, 2683, 2684, 2684, 2685]}, "(0, 0, ζ)": {"ζ = 0": [0, 0, 0, 70, 99, 103, 103, 148, 148, 160, 160, 165, 165, 170, 176, 176, 190, 190, 190, 201, 201, 215, 223, 237, 280, 366, 366, 425, 425, 464, 473, 473, 478, 497, 497, 512, 2681, 2682, 2682, 2682, 2685, 2685], "ζ = 1/4": [44, 44, 78, 88, 95, 95, 128, 132, 132, 150, 150, 161, 173, 173, 177, 177, 186, 190, 190, 198, 202, 202, 226, 227, 321, 385, 385, 420, 420, 454, 469, 486, 486, 494, 494, 506, 2681, 2681, 2682, 2682, 2685, 2685], "ζ = 1/2": [76, 76, 76, 76, 118, 118, 136, 136, 136, 136, 154, 154, 166, 166, 166, 166, 179, 179, 203, 203, 203, 203, 214, 214, 399, 399, 410, 410, 410, 410, 484, 484, 492, 492, 492, 492, 2681, 2681, 2683, 2683, 2683, 2683]}}, "density_of_states": {"bin_width_cm-1": 200, "percent_of_modes": [46, 17, 22, 0, 0, 0, 0, 0, 0, 0, 0, 0, 0, 14]}, "mean_frequency_cm-1": 596, "mean_frequency_by_element_cm-1": {"La": 108, "H": 1155, "S": 200}, "debye_temperature_of_the_mean_frequency_K": 1143, "widest_gap_cm-1": 2168, "branch_groups": [{"branches": 24, "range_cm-1": [0, 237], "kinetic_energy_percent": {"S": 72, "La": 25}}, {"branches": 12, "range_cm-1": [270, 512], "kinetic_energy_percent": {"H": 94}}, {"branches": 6, "range_cm-1": [2680, 2685], "kinetic_energy_percent": {"H": 97}}], "zero_point_energy_meV_per_atom": 110.8, "vibrational_free_energy_meV_per_atom": {"50 K": 110, "100 K": 108, "200 K": 95, "298 K": 75, "600 K": -22, "1000 K": -201}, "vibrational_entropy_J_per_K_mol_atoms": {"50 K": 2.3, "100 K": 7.3, "200 K": 16.5, "298 K": 23.4, "600 K": 37.2, "1000 K": 48.2}, "isochoric_heat_capacity_J_per_K_mol_atoms": {"50 K": 4.4, "100 K": 10.2, "200 K": 16.1, "298 K": 18.5, "600 K": 20.8, "1000 K": 22.2}, "isochoric_specific_heat_at_298_K_J_per_g_K": 0.544, "mean_on_site_force_constant_N_per_m": {"La": 124, "H": 146, "S": 200}, "rms_displacement_along_one_axis_at_298_K_Å": {"La": 0.105, "H": 0.232, "S": 0.122}, "rms_displacement_along_one_axis_at_0_K_Å": {"La": 0.039, "H": 0.178, "S": 0.059}, "rms_displacement_by_axis_at_298_K_Å": {"La": {"c": 0.095, "perpendicular to c": 0.11}, "H": {"c": 0.271, "perpendicular to c": 0.21}, "S": {"c": 0.124, "perpendicular to c": 0.121}}}, "structure": {"cell": {"a": 8.043, "c": 4.456}, "sites": [["La", "2c", "1/3", "2/3", 0.25], ["H", "6h", 0.25, 0.1089, 0.25], ["S", "6h", 0.4026, 0.0834, 0.25]], "relaxed_in": "r²SCAN", "starting_structure": "a calculated one, made by putting other elements into a structure from the Materials Project or the Crystallography Open Database and relaxing it with the learned potential PET-OMat"}, "ground_state": {"method": "r²SCAN", "program": "dft", "energy_above_hull_meV_per_atom": 0, "magnetic_order": "none"}, "notes_on_the_results": {"notes": ["The optical frequencies at Γ are without the shift of the longitudinal modes, which takes none above the highest.", "The zone's boundary is listed only where a wave doubles the cell. The softest mode there has 59% of its kinetic energy on La and 39% on S, and moves the atoms mostly perpendicular to c."]}, "run_times": {"this_property": ["r²SCAN single point (14 atoms, 96 k-points): 12 s on 4 vCPUs (Intel Xeon).", "r²SCAN single point, 54 runs: from 7 s (14 atoms, 96 k-points) to 48 s (56 atoms, 24 k-points) on 16 vCPUs (Intel Xeon), summing to 20 min.", "r²SCAN DFPT permittivity and Born charges with their ground state (14 atoms, 96 k-points, further k-points of its own for the field's response): 15 s on 16 vCPUs (Intel Xeon).", "phonopy, phonon spectrum and thermal properties from given force constants (14 atoms): 3 s on 4 vCPUs (AMD EPYC).", "phonopy, phonon density of states from given force constants (14 atoms): 2 s on 4 vCPUs (AMD EPYC).", "phonopy, phonon dispersion from given force constants (14 atoms): 1 s on 4 vCPUs (AMD EPYC).", "Together these used 5.5 vCPU-hours."]}}